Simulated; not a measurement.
{"formula": "Ra2MnCl6", "space_group": "P2_1/c", "property": "orbital make-up of the electronic states", "method": {"name": "r²SCAN+U+rVV10 (U = 1.7 eV on Mn), with Löwdin's projections of the states", "program": "our DFT code", "known_error": "In our tests on eleven compounds of Cr to Ni, VASP's U, which acts on other orbitals than our DFT code's, gave the d states 1 to 9 points more of the valence edge, in one made the lowest empty state another band's, and moved the d states' centre up by up to 0.4 eV and the anion's p down by up to 0.6 in the five where those were compared, while another choice of orbitals often changes a share by 10 to 60% of itself."}, "notes": ["Our DFT code projects the states on free atoms' orbitals, made orthogonal by Löwdin's method, and our own script averages over energy, so counts and shares are approximate.", "A shell's centre is the mean energy of the middle 80% of its filled states, over all its element's atoms, and its marks are the means around their 10% and 90% points. Its count includes its share of the bonds, so a formally empty shell has one too.", "Energies are from the valence-band top, and states are counted down to −12 eV, or −17 for Cl 3p. A shell may have gaps between its marks, so its centre is a mean and needn't be a level. Weight in a distant band can pull a mark far out, and the centre too.", "The U lowers the filled states of the shell that it acts on and raises the empty ones, so these figures depend on its size.", "The shares of the highest filled and the lowest empty state are means over any states that are degenerate with them. Those within 0.3 eV can differ, since a flatter band nearby can outweigh that state.", "The rest of the states lies in shells that aren't named, such as most elements' outer s, or in no orbital, as between the atoms. Most metals' empty p shells aren't projected on, so their neighbours' counts and shares take in part of that weight.", "The empty d shell of Ra is projected on for the shares, and not for the counts.", "The d shell of Ra is wide enough to take in part of the neighbours' states, so its weight in the filled states can be too high.", "The values leave out spin–orbit coupling.", "The remaining notes are on the crystal's structure and ground state.", "Nearly all the compounds of Ra from which the hull is built are copies of like elements' compounds, so a missing competing phase is likelier than usual.", "In our tests on five chlorides and bromides, the gap in r²SCAN with a U was up to 1.5 eV too narrow.", "r²SCAN+U+rVV10 can choose the wrong magnetic order, or give one to a crystal that really has none."], "structure": {"cell": {"a": 6.652, "b": 8.03, "c": 11.674, "beta": 122.73}, "sites": [["Ra", "4e", 0.2846, 0.097, 0.7405], ["Mn", "2a", 0, 0, 0], ["Cl", "4e", 0.175, 0.0166, 0.2513], ["Cl", "4e", 0.2091, 0.7141, 0.0433], ["Cl", "4e", 0.3567, 0.1655, 0.0387]], "relaxed_in": "r²SCAN+U+rVV10 (U = 1.7 eV on Mn)", "starting_structure": "a guess, made by putting other elements into another crystal's structure, with its cell estimated from like compounds, by learned potentials and a fit to DFT's volumes"}, "values": {"filled_shells": {"Mn 3d": {"electrons_per_atom": 5.2, "centre_eV": -2.69, "lower_mark_eV": -3.8, "upper_mark_eV": -0.5}, "Cl 3p": {"electrons_per_atom": 5.7, "centre_eV": -2.11, "lower_mark_eV": -3.4, "upper_mark_eV": -1.1}}, "shares_within_0.3_eV_of_the_valence_band_top_percent": {"Cl 3p": 63, "Mn 3d": 34, "Ra 6d": 1, "the rest": 2}, "shares_within_0.3_eV_of_the_conduction_band_bottom_percent": {"Mn 3d": 83, "Ra 6d": 7, "Cl 3p": 3, "the rest": 7}, "shares_of_the_highest_filled_state_percent": {"Cl 3p": 63, "Mn 3d": 34, "Ra 6d": 1, "the rest": 2}, "shares_of_the_lowest_empty_state_percent": {"Mn 3d": 71, "Ra 6d": 17, "Cl 3p": 2, "the rest": 10}}, "ground_state": {"method": "r²SCAN+U+rVV10", "program": "our DFT code", "energy_above_hull_meV_per_atom": 2, "magnetic_order": "antiferromagnetic"}, "run_times": {"this_property": ["Our DFT code, r²SCAN+U+rVV10 single point with density of states, 2 runs (18 atoms, 36 k-points, 378-point k-mesh for the density of states, spin-polarised): 13 to 14 min each on 16 vCPUs (Intel Xeon).", "Of these, the runs added for the analysis of the shells (methods run: r²SCAN+U+rVV10) used 3.4 vCPU-hours.", "Of these, the runs added for the analysis of the band edges (methods run: r²SCAN+U+rVV10) used 3.6 vCPU-hours.", "A calculation may also rest on runs that weren't added for it."]}}